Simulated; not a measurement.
{"formula": "Au2Zn2In", "space_group": "P4/mbm", "property": "plasma frequency and Fermi velocity", "method": {"name": "r²SCAN", "program": "The DFT code and BoltzTraP2 26.3.1", "known_error": "In our tests on 28 metals, its plasma frequencies missed the measured ones by 13% in the median and were mostly too high, most of all in the magnets Fe and FeSn, at 1.7 and 2.6 times the measured."}, "notes": ["BoltzTraP2 interpolated the bands from 1935 irreducible k-points. The sums over the Fermi surface are at 300 K, without spin–orbit coupling. The plasma frequency is Drude's, unscreened. All electrons are taken to have one mean free path λ, which isn't calculated. Correlations that make electrons heavier are left out."], "structure": {"cell": {"a": 7.871, "c": 2.895}, "sites": [["Au", "4g", 0.1689, 0.6689, 0], ["Zn", "4h", 0.3733, 0.8733, 0.5], ["In", "2a", 0, 0, 0]], "relaxed_in": "r²SCAN", "starting_structure": "a calculated one from the Alexandria database"}, "values": {"plasma_frequency_eV": 7.14, "rms_fermi_velocity_1e5_m_per_s": 11.5, "resistivity_times_mean_free_path_1e-16_ohm_m2": 11.5, "lowest_plasma_frequency_eV": 7.08, "highest_plasma_frequency_eV": 7.17, "resistivity_times_mean_free_path_along_best_axis_1e-16_ohm_m2": 11.2, "resistivity_times_mean_free_path_along_worst_axis_1e-16_ohm_m2": 11.7}, "ground_state": {"method": "r²SCAN", "program": "dft", "energy_above_hull_meV_per_atom": 84, "magnetic_order": "none"}, "notes_on_the_results": {"notes": ["The plasma frequency is 7.17 eV in the ab plane and 7.08 along c, with a root mean square of 7.14. On their own k-mesh, these sums have 0.27 states per eV and atom at the Fermi level.", "The resistivity times λ is 11.7 × 10⁻¹⁶ Ω m² in the ab plane and 11.2 along c, with a harmonic mean of 11.5."]}, "run_times": {"this_property": ["r²SCAN single point with band energies (10 atoms, 252 k-points, bands at 54 k-points): 25 s on 4 vCPUs (Intel Xeon).", "r²SCAN single point with band energies, 10 runs (10 atoms, 252 k-points): from 9 s (bands at 645 k-points) to 28 s (bands at 320 k-points) on 16 vCPUs, summing to 2.5 min.", "BoltzTraP2, band interpolation and Boltzmann transport, 5 runs (10 atoms): from 11 s (6 bands, 54 irreducible k-points) to 30 s (8 bands, 1,935 irreducible k-points) on 4 vCPUs, summing to 81 s.", "Together these used 47 vCPU-minutes."]}}